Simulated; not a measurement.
{"formula": "KHgUCl6", "space_group": "P-31c", "property": "magnetic ground state among collinear orders", "method": {"name": "r²SCAN+rVV10", "program": "dft", "known_error": "On compounds of Ce, Yb and the actinides in our tests, it told rightly whether a magnet has a net moment or is an antiferromagnet in 29 of 41, and gave moments to 30 of 43 that have no magnetic order. Its competing phases and elements may have used any of our builds. Put on one zero, their energies agreed within 0.13 meV per atom in nine of ten, but about one magnetic run in fifty ended in another state."}, "notes": ["The moments are spins alone, and a site's is that within a sphere whose radius is about 0.4 of its atom's shortest bond.", "The values with spin–orbit coupling rest on a further run, with no atom moved and the spins started along c. All the others leave it out. A small change in an actinide's spin doesn't show that the coupling matters little.", "A partly filled 5f shell has several states in r²SCAN, and a calculation can end in one that is up to 0.1 eV per atom above the lowest, with another gap and another ranking of the magnetic orders. In our tests against measurement, r²SCAN bound uranium's fluorides and chlorides too strongly, by 0.06 to 0.24 eV per atom, and most at its highest valences.", "The moments on uranium are the spins alone, without the orbital moment, which opposes the spin and is usually as large or larger. The real moments on uranium, and their order, may be quite different, or they may vanish.", "r²SCAN puts the filled 5f levels of uranium too high and the empty ones too low, so the real gap may be much wider than r²SCAN's, as it was by 1.5 to 2 eV in our tests of three dioxides.", "With spin–orbit coupling a gap in r²SCAN+rVV10 is usually too narrow, so it needn't be nearer the real one than the gap without."], "caution": "Some of these results are doubtful; see the notes after them.", "structure": {"cell": {"a": 7.829, "c": 11.719}, "sites": [["K", "2c", "1/3", "2/3", 0.25], ["Hg", "2b", 0, 0, 0], ["U", "2d", "2/3", "1/3", 0.25], ["Cl", "12i", 0.0623, 0.4055, 0.6263]], "relaxed_in": "r²SCAN+rVV10", "starting_structure": "a calculated one from the Alexandria database"}, "values": {"magnetic_order": "antiferromagnetic", "kind_of_order_is_decided_in_this_method": true, "net_moment_μB_per_formula_unit": 0.0, "site_moments_μB": {"U": [1.15, -1.15], "Cl": [0.04, -0.04]}, "with_spin_orbit": {"sizes_of_spin_moments_μB": {"U": 1.05}}, "without_it_on_the_same_k_points": {"sizes_of_spin_moments_μB": {"U": 1.15}}, "list_of_orders": [{"order": "the ground state's order (spins opposed in 1/3 of the U–U pairs at 7.40 Å)", "energy_meV_per_magnetic_atom": -1.7}, {"order": "spins opposed in half of the U–U pairs at 7.40 Å", "energy_meV_per_magnetic_atom": -1.3}, {"order": "spins opposed in all of the U–U pairs at 7.40 Å", "energy_meV_per_magnetic_atom": -0.9}, {"order": "spins opposed in 2/3 of the U–U pairs at 7.40 Å", "energy_meV_per_magnetic_atom": -0.8}, {"order": "parallel spins", "energy_meV_per_magnetic_atom": 0}]}, "ground_state": {"method": "r²SCAN+rVV10", "program": "dft", "energy_above_hull_meV_per_atom": 122}, "notes_on_the_results": {"notes": ["By their coarse meshes of k-points, the list's energies can be several meV off.", "The crystal's relaxation moved far from the starting structure.", "The crystal's strongest bonds, judged by their lengths, formed layers before its relaxation, and now form a three-dimensional network.", "Spins are opposed in 1/3 of the U–U pairs at 7.40 Å and in 2/3 at 7.83 Å. The spins form (100) layers 2.3 to 4.5 Å apart, two up and two down. With its spins parallel, the net moment is 1.00 μB per formula unit, which counts the spin outside the spheres too. The spins lie 7.4 Å or more apart and hardly couple, so they would be paramagnetic at all but the lowest temperatures.", "This is the lowest state found from 11 collinear starts. The list's distances and energies, per U, are from rougher runs with fewer k-points, on the structure relaxed from parallel spins. With the full k-points, and relaxed only where that promised a gain, this state lies 1.7 meV per U below parallel spins. Relaxing this order promised next to no gain, so its structure is the one to which the parallel start relaxed. The list leaves out the state without moments, which lies at +672.", "The ground state's band edges weren't searched for again with spin–orbit coupling, so its gap with that may be too wide."]}}